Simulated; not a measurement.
{"material": "amorphous SiO₂/largely crystalline HfO₂ with an oxide layer of Tm, at 10.9×10¹⁴ cations/cm²", "family": "thinner and thicker dipole layers between amorphous silica and largely crystalline hafnia", "design": {"dopant": "Tm", "codopant": null, "share": 50, "cations": 12}, "added_cations_1e14_per_cm2": {"Tm": 10.88}, "method": "Learned potentials made this structure. NEP89 quenched the two films, and PET-MAD relaxed them, and then, with every mass set to 25 u, melted the middle of the stack at 5000 K, held it at 3200 K for 4.5 ps, cooled it to 1400 K in 9 ps and then to 100 K, and relaxed it. r²SCAN in our DFT code at 500 eV (PAW, Γ point, dipole correction) then relaxed it for up to 12 steps, towards 0.12 eV/Å. Atoms tagged 0 stayed where the potentials put them, and those tagged 2 moved as one body. The undoped stacks' and crystalline oxides' values were calculated beforehand in our DFT code, with the same PAW files. A threshold shift is the vacuum step of a blank, which is the same stack with a layer of HfO₂, less this stack's. The learned potential is poor for open 4f shells, so it melted Lu in place of Tm, and only the DFT relaxation tells the two apart. There Tm is trivalent, with its 4f electrons held in the core, so their levels are left out of the gap. The blank's layer has as many cations as this one. What HSE06 adds to the blank is taken from a blank with eight. No cell was tested for whether bonds still join the silica to the hafnia.", "check_against_measurements": "At this dose the method failed its check. With La, Al and Y, mean shifts from the blank were 0.37 V off, where predicting no shift gives 0.29, though the three came out in the measured order. From the stack with no layer, which wasn't the check's zero, they were 0.20 V off. The measured values were interpolated or scaled from other doses, and the other elements and quantities are unchecked at this one. No measured shift was compared for Tm.", "limits": "There is no silicon channel, gate metal or fixed charge, and the layer was put at the interface by hand. The potentials have no explicit long-range electrostatics. PET-MAD's energies favour large dipoles more than r²SCAN's do, so it probably exaggerates differences between layers. The slab's free faces can set its gap. The melt's height is fixed by an assumed volume for each oxide, which the added thickness mostly repeats.", "note": "This is one small glass. Its step scatters from glass to glass by 0.6 to 1.2 V, depending on the layer, so only the mean of many is a prediction. A state's shares are as our DFT code divides it among the atoms, and another division would give other shares.", "caution": "Some of these results are doubtful; see the notes after them.", "zero_of_the_shifts": "The blank only adds HfO₂ to HfO₂, which should shift nothing, yet its vacuum step lies 0.41 ± 0.05 V from that of the stack with no layer, for an unknown cause. So the zero of these shifts is unsure by about that much, and those from the blank were mostly more negative than the measured ones. This layer's mean shift is negative from the blank and positive from the stack with no layer, so the calculation doesn't show which way it moves a threshold.", "threshold_shift_of_all_cells_V": {"mean": -0.392, "standard_error": 0.08, "cells": 128, "mean_from_the_stack_with_no_layer": 0.018}, "r2SCAN": {"vacuum_step_hafnia_less_silica_eV": -0.708, "slab_gap_eV": 4.034, "highest_filled_state_shares": {"O": 0.94, "Si": 0.0, "Hf": 0.01, "Tm": 0.04}, "lowest_empty_state_shares": {"O": 0.5, "Si": 0.04, "Hf": 0.41, "Tm": 0.06}, "threshold_shift_V": -0.965, "largest_force_left_eV_per_angstrom": 0.186, "dopants": {"Tm": {"effective_coordination_number": 5.19, "oxygen_bond_angstrom": 2.209, "share_of_its_oxygens_on_Si": 0.45, "share_of_its_oxygens_on_Hf": 0.55}}, "Si_O_Si_bridges": 39, "oxygens_on_one_Si": 18, "O_O_bonds": 0}, "structure_from_the_learned_potentials": {"cell_angstrom": [10.5, 10.5, 31.0], "elements": "O O O O O Si Si O Si Si Si Si O O O O O O Si O O O Si O Si Si O Si Si O O O O O O Si O O O O Si O O O O Si Si Si O O O Si Si Si O O O O O O O Si O O O Si O O Si Si O O Hf O O O Hf Hf O O O O Hf O O Hf O O Hf O Hf O O O Hf O O O O O Hf Hf O O O O O O O Hf O O O O O O O Hf Hf Hf Hf O O O O O Hf O O Hf Hf O O Hf Hf O O Hf Hf O Hf Hf O O Tm O O O Tm Tm Tm O O Tm Tm O O O Tm O O Tm Tm O Tm O Tm O O Tm O O O O", "tags": "000111011101001011000011101100111010001100010100101011000010011110001111122112112121112111222211122221122222211211121122211122222212112112111221111111111111111111111111111111", "positions_angstrom": [[0.65, 7.372, 8.94], [7.923, 1.244, 9.168], [8.606, 9.774, 6.155], [6.327, 1.815, 17.746], [1.049, 9.194, 10.597], [6.496, 6.946, 10.171], [7.054, 9.508, 6.598], [4.821, 6.215, 14.319], [8.212, 2.808, 9.508], [7.55, 7.994, 16.874], [3.577, 5.791, 7.53], [9.409, 8.181, 12.66], [9.646, 9.429, 8.463], [1.666, 3.479, 5.603], [4.812, 6.812, 10.172], [0.365, 2.667, 7.701], [1.048, 3.762, 11.711], [4.747, 4.292, 10.772], [6.63, 6.561, 7.333], [2.725, 1.775, 7.225], [2.504, 6.864, 6.931], [7.392, 6.573, 8.778], [4.785, 2.205, 17.408], [0.369, 1.209, 11.446], [6.246, 4.251, 11.45], [6.426, 0.661, 8.906], [5.654, 0.296, 10.278], [10.302, 2.71, 11.695], [10.016, 9.482, 6.895], [9.395, 3.806, 5.83], [9.56, 3.094, 10.302], [6.798, 8.45, 10.568], [4.842, 8.869, 12.132], [0.58, 0.2, 6.712], [6.944, 10.318, 12.544], [1.262, 1.297, 7.714], [8.175, 3.65, 8.143], [7.003, 2.709, 5.904], [7.002, 3.239, 10.485], [2.773, 5.743, 11.593], [0.353, 3.848, 6.555], [1.536, 0.612, 9.143], [5.041, 6.431, 7.622], [7.425, 0.859, 15.127], [3.737, 4.37, 6.784], [1.109, 6.786, 14.069], [5.783, 1.675, 6.213], [3.136, 2.977, 6.219], [9.415, 2.802, 13.002], [4.432, 2.27, 5.486], [2.366, 7.8, 13.803], [7.929, 3.869, 6.557], [3.802, 5.527, 10.336], [1.483, 0.303, 10.746], [6.676, 9.743, 8.171], [6.801, 7.912, 6.428], [5.627, 1.62, 7.848], [6.175, 0.134, 5.772], [6.331, 7.799, 15.775], [0.434, 5.36, 7.171], [0.163, 8.031, 6.478], [10.31, 8.545, 9.711], [9.342, 8.198, 10.976], [6.866, 5.814, 11.318], [9.984, 9.4, 13.535], [0.928, 6.899, 7.384], [2.892, 5.455, 8.962], [7.207, 5.324, 6.446], [6.034, 9.649, 11.4], [2.191, 4.46, 12.566], [2.753, 0.078, 11.677], [1.668, 5.252, 13.92], [8.596, 0.408, 21.387], [1.538, 0.303, 23.501], [10.282, 8.408, 25.511], [4.991, 9.169, 19.856], [6.921, 9.61, 14.416], [3.285, 1.719, 23.984], [8.298, 4.102, 19.103], [4.921, 1.451, 20.065], [6.787, 0.349, 25.456], [2.192, 9.806, 15.75], [10.283, 6.968, 23.987], [3.104, 8.183, 17.955], [7.018, 9.52, 21.266], [8.475, 5.413, 21.29], [5.034, 8.082, 23.697], [8.384, 9.147, 16.027], [1.526, 0.136, 21.384], [1.63, 9.196, 19.912], [5.035, 9.556, 25.086], [8.546, 5.554, 23.502], [3.284, 0.35, 25.457], [8.531, 8.08, 23.7], [3.346, 8.011, 20.046], [8.793, 2.727, 16.511], [8.559, 1.346, 19.555], [6.781, 8.408, 25.514], [5.034, 2.834, 23.694], [6.786, 5.598, 25.456], [5.035, 4.305, 25.084], [1.519, 5.269, 21.329], [10.018, 9.492, 21.132], [10.287, 5.599, 25.461], [3.285, 5.6, 25.459], [3.285, 8.41, 25.512], [8.546, 0.302, 23.502], [1.537, 5.552, 23.502], [10.287, 0.348, 25.459], [8.699, 4.642, 17.166], [10.388, 6.689, 21.804], [8.535, 2.831, 23.699], [3.116, 1.493, 21.864], [3.304, 9.47, 21.635], [4.965, 9.807, 14.881], [1.534, 8.081, 23.7], [8.24, 6.606, 17.191], [10.414, 7.909, 19.973], [3.283, 6.97, 23.986], [6.782, 6.969, 23.987], [1.535, 9.555, 25.086], [10.434, 0.319, 17.126], [3.252, 6.703, 21.793], [10.342, 1.458, 21.844], [5.039, 0.306, 23.501], [10.287, 3.158, 25.508], [8.535, 9.554, 25.086], [6.783, 3.16, 25.51], [1.538, 2.831, 23.697], [1.537, 4.304, 25.086], [6.659, 7.981, 20.031], [3.287, 3.159, 25.511], [1.563, 6.601, 19.775], [5.053, 5.454, 21.448], [6.784, 1.721, 23.986], [6.752, 6.777, 21.866], [8.538, 6.965, 19.97], [8.538, 4.304, 25.086], [5.073, 0.034, 21.397], [1.67, 3.931, 19.783], [3.201, 2.633, 20.096], [10.286, 1.718, 23.984], [5.036, 5.555, 23.5], [1.655, 1.296, 19.636], [3.802, 4.567, 15.015], [4.319, 3.334, 18.494], [0.085, 4.665, 17.669], [0.525, 7.088, 15.532], [0.048, 9.246, 15.628], [6.833, 6.075, 13.948], [6.757, 2.6, 19.796], [3.054, 5.966, 16.347], [7.809, 4.792, 15.256], [1.379, 6.402, 17.513], [1.872, 10.161, 17.929], [6.696, 4.301, 21.178], [5.068, 6.626, 19.811], [3.677, 0.963, 17.332], [2.897, 8.468, 11.893], [10.108, 4.242, 21.192], [7.93, 7.846, 13.328], [10.305, 3.012, 19.424], [3.965, 7.833, 15.718], [7.189, 8.783, 18.242], [8.309, 0.791, 17.195], [3.246, 3.476, 13.236], [7.934, 2.822, 14.424], [3.513, 4.166, 21.405], [0.164, 8.18, 17.999], [3.585, 0.761, 15.18], [6.448, 3.979, 13.017], [10.466, 6.922, 12.909], [6.854, 1.511, 21.834], [4.613, 2.728, 15.843]]}, "structure_after_r2SCAN": {"cell_angstrom": [10.5, 10.5, 31.0], "elements": "O O O O O Si Si O Si Si Si Si O O O O O O Si O O O Si O Si Si O Si Si O O O O O O Si O O O O Si O O O O Si Si Si O O O Si Si Si O O O O O O O Si O O O Si O O Si Si O O Hf O O O Hf Hf O O O O Hf O O Hf O O Hf O Hf O O O Hf O O O O O Hf Hf O O O O O O O Hf O O O O O O O Hf Hf Hf Hf O O O O O Hf O O Hf Hf O O Hf Hf O O Hf Hf O Hf Hf O O Tm O O O Tm Tm Tm O O Tm Tm O O O Tm O O Tm Tm O Tm O Tm O O Tm O O O O", "tags": "000111011101001011000011101100111010001100010100101011000010011110001111122112112121112111222211122221122222211211121122211122222212112112111221111111111111111111111111111111", "positions_angstrom": [[0.65, 7.372, 8.94], [7.923, 1.244, 9.168], [8.606, 9.774, 6.155], [6.526, 2.158, 17.48], [1.093, 9.21, 10.566], [6.476, 7.004, 10.127], [7.054, 9.508, 6.598], [4.861, 6.489, 14.188], [8.278, 2.798, 9.501], [7.734, 8.406, 16.558], [3.577, 5.791, 7.53], [9.532, 8.21, 12.528], [9.646, 9.429, 8.463], [1.666, 3.479, 5.603], [4.763, 6.854, 10.217], [0.365, 2.667, 7.701], [1.041, 3.686, 11.87], [4.864, 4.289, 10.544], [6.63, 6.561, 7.333], [2.725, 1.775, 7.225], [2.504, 6.864, 6.931], [7.392, 6.573, 8.778], [5.119, 2.612, 16.85], [0.363, 1.197, 11.49], [6.292, 4.312, 11.352], [6.426, 0.661, 8.906], [5.567, 0.324, 10.221], [10.252, 2.695, 11.709], [10.016, 9.482, 6.895], [9.395, 3.806, 5.83], [9.673, 3.05, 10.224], [6.792, 8.51, 10.463], [4.987, 8.955, 12.157], [0.58, 0.2, 6.712], [7.13, 10.502, 12.279], [1.262, 1.297, 7.714], [8.175, 3.65, 8.143], [7.003, 2.709, 5.904], [7.135, 3.264, 10.529], [2.865, 5.523, 11.622], [0.353, 3.848, 6.555], [1.536, 0.612, 9.143], [5.041, 6.431, 7.622], [7.628, 1.084, 14.952], [3.737, 4.37, 6.784], [1.173, 6.862, 13.917], [5.783, 1.675, 6.213], [3.136, 2.977, 6.219], [9.221, 2.854, 12.887], [4.432, 2.27, 5.486], [2.405, 7.883, 13.6], [7.929, 3.869, 6.557], [3.818, 5.486, 10.318], [1.476, 0.326, 10.755], [6.676, 9.743, 8.171], [6.801, 7.912, 6.428], [5.627, 1.62, 7.848], [6.175, 0.134, 5.772], [6.428, 8.259, 15.56], [0.434, 5.36, 7.171], [0.163, 8.031, 6.478], [10.347, 8.566, 9.684], [9.35, 8.183, 10.874], [6.892, 5.889, 11.253], [10.266, 9.427, 13.242], [0.928, 6.899, 7.384], [2.892, 5.455, 8.962], [7.207, 5.324, 6.446], [6.113, 9.732, 11.325], [2.224, 4.363, 12.676], [2.801, 0.154, 11.631], [1.8, 5.333, 13.94], [8.91, 1.126, 20.935], [1.847, 1.123, 23.0], [10.591, 9.228, 25.01], [5.337, 9.987, 19.402], [7.079, 9.899, 14.188], [3.594, 2.54, 23.483], [8.663, 4.796, 18.802], [5.178, 2.343, 19.64], [7.095, 1.17, 24.954], [2.432, 10.226, 15.251], [10.592, 7.788, 23.486], [3.48, 8.983, 17.533], [7.326, 10.299, 20.837], [8.766, 6.13, 20.77], [5.342, 8.903, 23.196], [8.661, 9.351, 15.604], [1.833, 0.956, 20.874], [1.915, 9.99, 19.408], [5.343, 10.376, 24.584], [8.854, 6.374, 23.0], [3.593, 1.17, 24.956], [8.84, 8.9, 23.198], [3.674, 8.823, 19.562], [8.723, 3.164, 16.335], [8.884, 1.996, 19.102], [7.089, 9.229, 25.012], [5.343, 3.654, 23.192], [7.095, 6.419, 24.955], [5.344, 5.126, 24.583], [1.846, 6.055, 20.876], [10.356, 10.273, 20.7], [10.596, 6.419, 24.96], [3.594, 6.421, 24.958], [3.594, 9.23, 25.01], [8.854, 1.123, 23.0], [1.846, 6.373, 23.0], [10.596, 1.168, 24.958], [8.924, 5.101, 16.741], [10.739, 7.496, 21.334], [8.844, 3.652, 23.198], [3.34, 2.36, 21.338], [3.604, 10.318, 21.125], [5.139, 10.257, 14.512], [1.843, 8.901, 23.199], [8.232, 6.986, 17.033], [10.752, 8.665, 19.556], [3.592, 7.791, 23.485], [7.091, 7.79, 23.486], [1.844, 10.376, 24.585], [10.657, 0.731, 16.668], [3.59, 7.519, 21.336], [10.641, 2.29, 21.307], [5.348, 1.127, 22.999], [10.595, 3.979, 25.007], [8.844, 10.374, 24.585], [7.092, 3.98, 25.009], [1.846, 3.651, 23.196], [1.846, 5.125, 24.585], [6.968, 8.748, 19.623], [3.596, 3.979, 25.009], [1.921, 7.4, 19.379], [5.354, 6.244, 20.961], [7.093, 2.542, 23.484], [7.055, 7.544, 21.384], [8.861, 7.748, 19.566], [8.847, 5.125, 24.584], [5.376, 0.861, 20.903], [1.955, 4.807, 19.199], [3.466, 3.45, 19.499], [10.595, 2.538, 23.483], [5.345, 6.376, 22.998], [1.937, 2.101, 19.09], [3.954, 4.909, 15.09], [4.448, 3.891, 17.665], [0.311, 4.934, 17.167], [0.58, 7.25, 15.348], [0.316, 9.489, 15.338], [6.832, 6.351, 13.632], [7.113, 3.29, 19.327], [3.262, 6.476, 16.266], [8.011, 5.23, 14.895], [1.525, 6.686, 17.31], [2.165, 10.843, 17.393], [6.956, 5.068, 20.677], [5.377, 7.435, 19.338], [3.867, 1.556, 16.661], [3.05, 8.538, 11.751], [10.471, 5.054, 20.776], [8.032, 8.06, 13.155], [10.614, 3.658, 19.1], [4.087, 8.374, 15.477], [7.538, 9.462, 17.805], [8.554, 1.106, 16.933], [3.201, 3.349, 13.459], [7.708, 3.124, 14.35], [3.816, 4.975, 20.815], [0.446, 8.645, 17.567], [3.737, 1.251, 14.479], [6.298, 4.162, 12.929], [10.508, 6.879, 12.771], [7.174, 2.302, 21.329], [5.31, 3.086, 15.285]]}, "notes_on_the_results": {"known_limit": "Where our DFT code holds a lanthanide's 4f shell in the core, it uses pslibrary's PAW files with an added f projector. That projector was set by agreement with VASP, so a repeat in VASP isn't wholly independent. "}, "run_times": ["melt and quench of 2 cells with the learned potential PET-MAD, 64 runs (174 atoms): 3,238 to 5,021 s each on 4 vCPUs (AMD EPYC).", "r²SCAN relaxation in our DFT code, 128 runs (174 atoms): 156 to 1,093 s each on 16 vCPUs (AMD EPYC, Intel Xeon).", "HSE06 single point in our DFT code, 4 runs (174 atoms): 609 to 1,750 s each on 16 vCPUs (AMD EPYC, Intel Xeon)."]}